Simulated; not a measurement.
{"step": "Ta(CH3O)4N* → Ta(CH3O)4* + N*", "face": "ε-TaN(10-11)", "about": "Part of a network of reactions for the thermal atomic layer deposition of TaN on itself. The slab was cut from the crystal at rev-vdW-DF2's lattice (a = 5.210, c = 2.913 Å), and is 9.2 Å thick, with its lowest 58% of atoms held and N outermost. In rev-vdW-DF2 it had the lowest surface energy of 12 endings with the film's own formula, of 4 low-index faces that aren't polar, each in its smallest cell. In rev-vdW-DF2's tests of this slab with Cl, CO and an adatom, a finer k-mesh than the energies' moved an energy of adsorption by up to 0.02 eV (0.7%), a wider cell (where the site was the same) by 0.006 eV (0.3%), and more held layers by 0.03 eV (1.1%), where the percentages are of those energies' mean size. Vibrations are taken on a rigid slab, so by the reduced mass the stretch of a bond to one of its N, other than H's, can be a quarter or more too low. The film is taken to be this form of the crystal, though it may grow in another, or be amorphous.", "method": "Plane-wave PAW DFT in our DFT code. rev-vdW-DF2 made the structures and vibrations, from starts that learned potentials proposed, and r²SCAN+rVV10, optB88-vdW and RPBE are single points on those structures. optB88-vdW is close kin to rev-vdW-DF2, so their agreement shows little, and RPBE has no dispersion, so it binds large fragments too weakly. A star marks what is adsorbed. Each fragment is alone in its cell on a clean face, where a film that grows is crowded and rough. Energies are electronic, with no zero-point energy unless they say so. The slab is Ta84N84, with its lowest 98 atoms held, in a cell of 1.96 nm² by 27.5 Å, with a dipole correction. Its k-mesh is 2×2 shifted for structures and 2×2 shifted for energies, which are extrapolated from a Gaussian smearing of 0.2 eV. Each energy had a search for lower electronic states. rev-vdW-DF2's also tested for a magnet, and the other methods have spin only where it found one. Wavenumbers are with the slab held still, so by the reduced mass the stretch of a bond to one of its atoms is too low, by up to about half where that atom is much the lighter. Reactants and products are each at their lowest found, and apart, from runs that aren't among those timed here. Atoms count as bonded within 1.22 times the sum of their covalent radii plus 0.1 Å, and hollows of different stacking aren't told apart.", "search": "The learned potential PET-MAD began 18 scans and 40 guesses with the bonds half made, and refined the lowest, which it also tried at 24 other places. Another learned potential climbed from 32 copies of the lowest tops. DFT tried 2 of the lowest paths, and a lower one may exist. Moves between sites and conformers are taken to be faster than the step. One calculator jumped between all these structures, which is the likely cause of any warning on its trajectory's energy.", "known_errors": ["Against 15 barriers of small molecules on Ru, Rh, Ir and NiAl, derived from measurements (three are those of functionals that match molecular beams, one of them RPBE), the mean absolute error was 0.41 eV (46% of the mean size) in rev-vdW-DF2, 0.50 (55%) in r²SCAN+rVV10, 0.35 (39%) in optB88-vdW and 0.16 (18%) in RPBE. On average rev-vdW-DF2 put the 7 from the gas 0.56 eV (77%) too low, the 5 splittings on the surface 0.29 eV (31%) too low and the 3 recombinations 0.28 eV (22%) too high. In rev-vdW-DF2, 29 differences between them of over 0.2 eV (0.87 on average) were 58% off, and 86% had the right sign. So rev-vdW-DF2 missed our pass mark (0.2 eV and 25%, with differences under 50% off and 85% right in sign). RPBE met it. Trends between faces are barely tested. No measured case had a halogen, a precursor or a large ligand, or was on Mo or a silicide.", "In all 26 whole reactions that were checked against tabulated enthalpies (of metal halides, carbonyls and RuO₄), all four methods put the way from the gaseous precursor to the film too far uphill, by a mean 1.6 to 1.9 eV a molecule (47% to 57% of the mean size). Their spread doesn't show this error, and how it's shared among the steps is unknown.", "A random 162 steps were searched again on PET-MAD alone, about three times as hard and from another seed. In rev-vdW-DF2 its top was over 0.1 eV lower (about 14% of a typical barrier) in 24, and that much higher in 11. Only 10 of the lower ones were converged saddles that lead to the products, and those were at most 0.5 eV lower.", "As a test of the program alone, VASP made r²SCAN+rVV10 single points on the same structures for 1099 steps of smaller fragments without spin. Its barriers differed from our DFT code's by a mean 0.004 eV (0.6% of their mean size), and by at most 0.03."], "outcome": "The top is a saddle that was converged on DFT's forces, with a negative curvature along its mode. DFT relaxations from its two sides gave the structures before and after it. Those could stop at 0.05 eV/Å, so either may be a shelf and no true minimum.", "top_above_the_reactants_eV": {"rev-vdW-DF2": 0.69, "r²SCAN+rVV10": 0.79, "optB88-vdW": 0.69, "RPBE": 0.95, "range": "0.26 eV, 33% of their mean size (0.10 eV without RPBE)"}, "reaction_energy_eV": {"rev-vdW-DF2": -0.13, "r²SCAN+rVV10": -0.11, "optB88-vdW": -0.19, "RPBE": -0.05, "range": "0.14 eV, 117% of their mean size (0.08 eV without RPBE)", "signs": "agree"}, "rates": {"about": "By transition-state theory, at kT/h over the highest in free energy of the top and the two sides, with no tunnelling, diffusion or count of equivalent paths. Where two fragments meet, a constant is per site, and is to be multiplied by both coverages. The adsorbate's atoms vibrate harmonically on a rigid slab, with imaginary modes and those under 50 cm⁻¹ raised to that, which understates the entropy of what is loosely bound.", "°C": [200, 300, 400], "forward": {"rev-vdW-DF2_zero_point_change_to_the_top_eV": 0.0, "rev-vdW-DF2_prefactor_over_the_top_at_300_°C_per_s": "3.9e+12", "log10_rate_constant_per_s": {"rev-vdW-DF2": [5.2, 6.5, 7.5], "r²SCAN+rVV10": [4.1, 5.6, 6.7], "optB88-vdW": [5.2, 6.5, 7.5], "RPBE": [2.4, 4.2, 5.5], "range": [2.8, 2.3, 2.0], "range_without_RPBE": [1.1, 0.9, 0.8]}}, "backward": {"rev-vdW-DF2_zero_point_change_to_the_top_eV": -0.01, "rev-vdW-DF2_prefactor_over_the_top_at_300_°C_per_s": "5.4e+12", "log10_rate_constant_per_s": {"rev-vdW-DF2": [4.1, 5.6, 6.7], "r²SCAN+rVV10": [3.1, 4.8, 6.0], "optB88-vdW": [3.5, 5.1, 6.2], "RPBE": [2.2, 4.0, 5.4], "range": [1.9, 1.6, 1.3], "range_without_RPBE": [1.0, 0.8, 0.7]}}}, "in_rev-vdW-DF2": {"apart": {"Ta(CH3O)4N*": "Ta to 1 N and 2 Ta; O to 1 Ta (×2); N to 2 Ta", "Ta(CH3O)4*": "Ta to 1 N and 4 Ta; O to 1 Ta (×3)", "N*": "N to 3 Ta"}, "along_the_path": {"before": {"eV_against_the_top_on_the_structures_mesh": -0.55, "parting_Ta1–N22_Å": 2.09, "bonded": "Ta to 2 N and 4 Ta; O to 1 Ta (×3); N to 2 Ta"}, "top": {"eV_against_the_top_on_the_structures_mesh": 0.0, "parting_Ta1–N22_Å": 3.18, "bonded": "Ta to 2 N and 4 Ta; O to 1 Ta (×3); N to 3 Ta"}, "after": {"eV_against_the_top_on_the_structures_mesh": -0.04, "parting_Ta1–N22_Å": 3.54, "bonded": "Ta to 2 N and 4 Ta; O to 1 Ta (×3); N to 3 Ta"}}, "at_the_top": {"bonds_to_the_slab_Å": {"Ta1–N(s)": [2.02, 2.23], "Ta1–Ta(s)": [2.95, 3.12, 3.18, 3.56], "O11–Ta(s)": [2.16], "O16–Ta(s)": [2.06], "O21–Ta(s)": [2.27], "N22–Ta(s)": [1.95, 2.19, 2.44]}, "own_bonds_Å": {"Ta1–O6": 1.89, "C2–O6": 1.41, "Ta1–O11": 2.14, "C7–O11": 1.42, "Ta1–O16": 2.12, "C12–O16": 1.44, "Ta1–O21": 2.08, "C17–O21": 1.43}, "bader_charge_e": -1.29, "bader_charges_e": {"Ta1": 2.52, "C2": 0.51, "O6": -1.12, "C7": 0.5, "O11": -1.17, "C12": 0.47, "O16": -1.18, "C17": 0.5, "O21": -1.16, "N22": -1.41}, "work_function_eV": {"clean": 4.27, "with_it": 3.6}, "d_band_centre_of_the_bonded_atoms_when_clean_eV": 0.92, "largest_move_of_a_slab_atom_Å": 0.2, "wavenumbers_cm-1": "15 59 69 76 95 105 112 122 128 141 148 159 169 177 187 193 204 224 244 255 302 323 346 363 406 407 448 479 510 627 1000 1017 1031 1102 1120 1123 1127 1138 1138 1141 1151 1153 1400 1414 1416 1417 1418 1424 1425 1431 1433 1438 1444 1448 2879 2911 2918 2929 2953 2983 2986 2986 2987 2996 3003 3026", "structure_Å": "Ta1 0.00 0.00 1.21; C2 -1.55 -1.33 3.64; H3 -1.13 -2.29 4.00; H4 -1.84 -0.73 4.51; H5 -2.43 -1.53 3.01; O6 -0.58 -0.65 2.88; C7 3.01 -0.65 2.20; H8 2.64 -0.74 3.23; H9 3.79 -1.41 2.03; H10 3.45 0.35 2.04; O11 1.94 -0.89 1.30; C12 1.28 2.52 2.60; H13 1.17 1.93 3.53; H14 2.22 3.09 2.63; H15 0.43 3.22 2.49; O16 1.32 1.63 1.47; C17 -2.17 1.88 2.48; H18 -1.57 1.76 3.40; H19 -2.51 2.92 2.40; H20 -3.05 1.23 2.54; O21 -1.38 1.55 1.34; N22 -2.86 -1.14 0.42; Ta(s) -1.43 -0.86 -1.22; Ta(s) 1.95 -1.37 -0.81; Ta(s) -1.79 2.38 -0.73; N(s) -0.26 0.94 -0.80; Ta(s) 1.68 2.09 -0.50; N(s) 0.02 -1.69 0.09; Ta(s) -3.73 -3.10 -0.75; Ta(s) -4.09 0.09 -0.47"}}, "notes": ["Whatever has over nine atoms other than H is in a wider cell than the rest. Each energy is taken against its own cell's clean slab."], "doubts": ["Some of these results are doubtful; see the notes after them."], "notes_on_the_results": {"doubts": ["On a rigid slab the saddle has no imaginary mode, so its lowest one is left out of the rates."]}, "run_times": ["a search for a fragment's poses with the learned potential PET-MAD (190 atoms): 2,103 s on 16 vCPUs (Intel Xeon).", "a search for a step's saddles with the learned potential PET-MAD (190 atoms): 4,156 s on 16 vCPUs (AMD EPYC).", "rev-vdW-DF2 search for a saddle and its ends in our DFT code, with the learned potential PET-MAD choosing the steps (190 atoms): 10,758 s on 16 vCPUs (Intel Xeon).", "rev-vdW-DF2 relaxation of a slab in our DFT code (168 atoms): 202 s on 16 vCPUs (Intel Xeon).", "a run of our DFT code that needed more memory, 2 runs (168 to 190 atoms): 312 to 686 s each on 16 vCPUs (AMD EPYC, Intel Xeon).", "rev-vdW-DF2 single point on a slab in our DFT code, with a search for lower electronic states, 2 runs (168 to 190 atoms): 890 to 1,283 s each on 32 vCPUs (AMD EPYC, Intel Xeon).", "r²SCAN+rVV10 single point on a slab in our DFT code, with a search for lower electronic states, 2 runs (168 to 190 atoms): 1,000 to 1,299 s each on 16 vCPUs (Intel Xeon).", "optB88-vdW single point on a slab in our DFT code, with a search for lower electronic states, 2 runs (168 to 190 atoms): 194 to 496 s each on 16 vCPUs (AMD EPYC, Intel Xeon).", "RPBE single point on a slab in our DFT code, with a search for lower electronic states, 2 runs (168 to 190 atoms): 230 to 431 s each on 16 vCPUs (Intel Xeon).", "rev-vdW-DF2 single point on a slab in our DFT code, with a search for lower electronic states (168 atoms): 192 s on 16 vCPUs (AMD EPYC).", "searches for saddles and their ends with a learned potential, and not DFT (190 atoms): 36 s on one shared H100.", "rev-vdW-DF2 force constants of an adsorbate by finite differences in our DFT code, 4 runs (190 atoms): 3,683 to 10,400 s each on 16 vCPUs (AMD EPYC, Intel Xeon)."]}